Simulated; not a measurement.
{"formula": "KAcHfO4", "space_group": "I4mm", "property": "spin–orbit splittings at the band edges", "method": {"name": "r²SCAN with spin–orbit coupling", "program": "dft", "known_error": "In our tests on 11 semiconductors with no atom heavier than tellurium, r²SCAN's split-off energies were typically 5% under the measured ones (in Carrier and Wei, arXiv:cond-mat/0403409), while its gaps are usually too narrow, and its spin splittings have had only one test against measurement (Sakano et al., arXiv:1205.3005)."}, "notes": ["The bands, and so the gap, were made self-consistent with spin–orbit coupling, with no atom moved.", "Coordinates of k are in the reciprocal axes of the conventional cell.", "The remaining notes are on the crystal's structure and ground state.", "The gap in r²SCAN is typically 20 to 30% too narrow, by our tests."], "values": {"r²SCAN_gap_without_the_coupling_eV": 4.25, "r²SCAN_gap_with_the_coupling_eV": 4.19, "valence_top_at": "near k = (0.26, 0.05, 0)", "conduction_bottom_at": "Γ", "valence_spin_splitting_meV": 81, "conduction_spin_splitting_meV": 0, "conduction_spin_splitting_coefficient_α_eV_Å": "under 0.05"}, "structure": {"cell": {"a": 4.076, "c": 13.153}, "sites": [["K", "2a", 0, 0, 0], ["Ac", "2a", 0, 0, 0.2974], ["Hf", "2a", 0, 0, 0.6372], ["O", "2a", 0, 0, 0.4841], ["O", "2a", 0, 0, 0.8067], ["O", "4b", 0, 0.5, 0.1604]], "relaxed_in": "r²SCAN", "starting_structure": "a calculated one from the Alexandria database"}, "ground_state": {"method": "r²SCAN", "program": "dft", "energy_above_hull_meV_per_atom": 6, "magnetic_order": "none"}, "notes_on_the_results": {"notes": ["Without the coupling, neither edge is a threefold level that lies clear of the other bands, so no split-off energy is given.", "Spins at the valence edge: the band's two branches lie 81 meV apart. The edge is a valley away from the k-points at which time reversal makes them meet, so it has no linear coefficient.", "Spins at the conduction edge: the band's two branches lie within 1 meV of each other. Near Γ they have no splitting that is linear in k, or one with a coefficient under 0.05 eV Å. The fit gives about 0.031, which is too small to be resolved here."]}, "run_times": {"this_property": ["r²SCAN+SOC single point with band energies (7 atoms, 100 k-points, with a search for the band edges over many further k-points): 36 s on 16 vCPUs (AMD EPYC)."]}}